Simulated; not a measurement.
{"formula": "Pd2OCl2", "space_group": "I4_1/amd", "property": "spin–orbit splittings at the band edges", "method": {"name": "r²SCAN with spin–orbit coupling", "program": "our DFT code", "known_error": "In our tests on 11 semiconductors with no atom heavier than tellurium, r²SCAN's split-off energies were typically 5% under the measured ones (in Carrier and Wei, arXiv:cond-mat/0403409), while its gaps are usually too narrow, and its spin splittings have had only one test against measurement (Sakano et al., arXiv:1205.3005)."}, "notes": ["The bands, and so the gap, were made self-consistent with spin–orbit coupling, with no atom moved.", "The crystal has an inversion, which with time reversal keeps every level twofold, so no band's spins are split.", "Coordinates of k are in the reciprocal axes of the conventional cell."], "caution": "The crystal's structure or ground state is in some doubt; see the notes after the results.", "structure": {"origin_choice": 2, "cell": {"a": 6.368, "c": 9.879}, "sites": [["Pd", "8c", 0, 0, 0], ["O", "4a", 0, 0.75, 0.125], ["Cl", "8e", 0, 0.25, 0.1735]], "relaxed_in": "r²SCAN", "starting_structure": "a calculated one from the Materials Project"}, "values": {"r²SCAN_gap_without_the_coupling_eV": 1.04, "r²SCAN_gap_with_the_coupling_eV": 1.04, "valence_top_at": "zone-boundary point k = (0, 0, 1)", "conduction_bottom_at": "near k = (0.37, 0, 0)", "valence_spin_splitting_meV": 0, "valence_spin_splitting_coefficient_α_eV_Å": 0, "conduction_spin_splitting_meV": 0, "conduction_spin_splitting_coefficient_α_eV_Å": 0}, "ground_state": {"method": "r²SCAN", "program": "our DFT code", "energy_above_hull_meV_per_atom": 26, "magnetic_order": "none"}, "repeats": [{"of": "a study of the band edges with spin–orbit coupling", "report": ["VASP calculated the crystal again in r²SCAN with spin–orbit coupling, self-consistently and with no atom moved. VASP's levels were taken at the k-points of our DFT code's edges. The bands without the coupling are our DFT code's.", "Band gap with the coupling: 1.04 eV, indirect, from the zone-boundary point k = (0, 0, 1) to a point near k = (0.37, 0, 0). Here k is in the reciprocal axes of the conventional cell.", "Without the coupling, neither edge is a threefold level that lies clear of the other bands, so no split-off energy is given.", "The crystal has an inversion, which with time reversal keeps every level twofold, so no band's spins are split."]}], "notes_on_the_results": {"notes": ["Without the coupling, neither edge is a threefold level that lies clear of the other bands, so no split-off energy is given.", "The remaining notes are on the crystal's structure and ground state.", "In our tests on compounds of Rh, Ir, Pd, Pt or Au with oxygen or a halogen, so narrow a gap in r²SCAN was typically 45 to 65% narrower than HSE06's, which may itself be too wide."]}, "run_times": {"this_property": ["Our DFT code, r²SCAN+SOC single point with band energies (10 atoms, 75 k-points, with a search for the band edges over many further k-points): 12 s on 16 vCPUs (AMD EPYC)."]}}